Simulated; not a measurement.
{"formula": "CsScUS5", "space_group": "Cmcm", "property": "band gap", "method": {"name": "HSE06, without phonons or spin–orbit coupling", "program": "dft", "known_error": "We have no test on such magnets, and in our tests on four magnetic dioxides of actinides HSE06 missed the measured gap by 0.3 eV on average."}, "notes": ["Whether the gap is direct is judged in the zone of the magnetic cell, which is twice as large as the crystal's primitive cell and folds its bands.", "HSE06 with spin–orbit coupling isn't set up here for magnets.", "Spin–orbit coupling, which is left out, splits a partly filled f shell, and may change this gap markedly.", "The remaining notes are on the crystal's structure and ground state.", "A partly filled 5f shell has several states in r²SCAN, and a calculation can end in one that is up to 0.1 eV per atom above the lowest, with another gap and another ranking of the magnetic orders.", "The ground state's moments on uranium are the spins alone, without the orbital moments that spin–orbit coupling brings. The real moments on uranium, and their order, may be quite different, or they may vanish.", "r²SCAN puts the filled 5f levels of uranium too high and the empty ones too low, so the real gap may be much wider than r²SCAN's.", "r²SCAN+rVV10 can choose the wrong magnetic order, or give one to a crystal that really has none."], "structure": {"cell": {"a": 3.883, "b": 20.915, "c": 10.113}, "sites": [["Cs", "4c", 0, 0.1619, 0.25], ["Sc", "4a", 0, 0, 0], ["U", "4c", 0, 0.3837, 0.25], ["S", "4c", 0, 0.9777, 0.25], ["S", "8f", 0, 0.1995, 0.6468], ["S", "8f", 0, 0.4177, 0.5153]], "relaxed_in": "r²SCAN+rVV10", "starting_structure": "a calculated one, made by putting other elements into a structure from the Materials Project or the Crystallography Open Database and relaxing it with the learned potential PET-OMat"}, "values": {"band_gap_eV": 2.38, "gap_type": "indirect", "least_direct_gap_eV": 2.43, "band_gap_with_spin_orbit_eV": null}, "ground_state": {"method": "r²SCAN+rVV10", "program": "dft", "energy_above_hull_meV_per_atom": 0, "band_gap_eV": 0.53, "band_gap_with_spin_orbit_eV": 0.0, "magnetic_order": "antiferromagnetic"}, "run_times": {"this_property": ["HSE06 single point with band energies, 2 runs (32 atoms, 12 k-points, bands at 3 k-points, spin-polarised): 14 to 36 min each on 32 vCPUs (Intel Xeon).", "PBEsol+U single point, 2 runs (32 atoms, 5 k-points, spin-polarised): 48 s to 3.5 min each on 4 vCPUs (Intel Xeon).", "PBEsol+U single point (32 atoms, 5 k-points, spin-polarised): 5.4 min on 16 vCPUs (Intel Xeon).", "PBEsol+U search for the lowest filling of the orbitals (32 atoms, 5 k-points, spin-polarised, light settings): 5.5 min on 4 vCPUs (Intel Xeon).", "Together these used 29 vCPU-hours."]}}